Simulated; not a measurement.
{"formula": "Ga14AlSn", "space_group": "P4/mmm", "property": "plasma frequency and Fermi velocity", "method": {"name": "r²SCAN", "program": "The DFT code and BoltzTraP2 26.3.1", "known_error": "In our tests on 28 metals, its plasma frequencies missed the measured ones by 13% in the median and were mostly too high, most of all in the magnets Fe and FeSn, at 1.7 and 2.6 times the measured."}, "notes": ["BoltzTraP2 interpolated the bands from 8280 irreducible k-points. The sums over the Fermi surface are at 300 K, without spin–orbit coupling. The plasma frequency is Drude's, unscreened. All electrons are taken to have one mean free path λ, which isn't calculated. Correlations that make electrons heavier are left out.", "The remaining notes are on the crystal's structure and ground state.", "r²SCAN puts grey tin, the reference for Sn, about 0.1 eV per atom too far below white tin, the metal (against the real difference in Mehl et al., arXiv:2010.07168). So a metal's formation energy can be about 0.1 eV too high for each Sn atom, as our fit to measured intermetallics also finds, with a wide scatter. That changes its energy above the hull only where elemental Sn is a competing phase."], "values": {"plasma_frequency_eV": 10.44, "rms_fermi_velocity_1e5_m_per_s": 14.4, "resistivity_times_mean_free_path_1e-16_ohm_m2": 6.89, "lowest_plasma_frequency_eV": 10.2, "highest_plasma_frequency_eV": 10.92, "resistivity_times_mean_free_path_along_best_axis_1e-16_ohm_m2": 6.36, "resistivity_times_mean_free_path_along_worst_axis_1e-16_ohm_m2": 7.19}, "structure": {"cell": {"a": 5.752, "c": 8.899}, "sites": [["Ga", "1a", 0, 0, 0], ["Ga", "1c", 0.5, 0.5, 0], ["Ga", "2e", 0, 0.5, 0.5], ["Ga", "2f", 0, 0.5, 0], ["Ga", "8r", 0.2441, 0.2441, 0.2441], ["Al", "1b", 0, 0, 0.5], ["Sn", "1d", 0.5, 0.5, 0.5]], "relaxed_in": "r²SCAN", "starting_structure": "a calculated one from the Alexandria database"}, "ground_state": {"method": "r²SCAN", "program": "dft", "energy_above_hull_meV_per_atom": 161, "magnetic_order": "none"}, "notes_on_the_results": {"notes": ["The plasma frequency is 10.20 eV in the ab plane and 10.92 along c, with a root mean square of 10.44. On their own k-mesh, these sums have 0.37 states per eV and atom at the Fermi level.", "The resistivity times λ is 7.19 × 10⁻¹⁶ Ω m² in the ab plane and 6.36 along c, with a harmonic mean of 6.89."]}, "run_times": {"this_property": ["r²SCAN single point with band energies, 20 runs (16 atoms, 150 k-points): from 6 s (bands at 39 k-points) to 1.8 min (bands at 1,380 k-points) on 16 vCPUs, summing to 13 min.", "BoltzTraP2, band interpolation and Boltzmann transport, 6 runs (16 atoms): from 13 s (15 bands, 75 irreducible k-points) to 81 s (15 bands, 3,043 irreducible k-points) on 4 vCPUs (AMD EPYC), summing to 2.8 min.", "BoltzTraP2, band interpolation and Boltzmann transport (16 atoms, 15 bands, 8,280 irreducible k-points): 7.5 min on 32 vCPUs (AMD EPYC).", "Together these used 7.7 vCPU-hours."]}}